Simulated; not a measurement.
{"material": "amorphous Al₃₈Zr₂₄Ta₂₁Nb₁₇ oxide", "nominal_atomic_percent": {"Al": 12.67, "Nb": 5.67, "O": 66.67, "Ta": 7.0, "Zr": 8.0}, "how_its_cells_were_made": "The learned potential PET-MAD-S 1.6 cooled 6 melts of about 100 atoms (starting temperature 2800 to 4100 K) at 62 to 90 K/ps, with its pressure corrected to DFT's, to 45% of their starting temperature, and then to 300 K in a few ps. VASP, in r²SCAN+rVV10 without spin, then relaxed each glass's atoms and volume at 0 K. Springs kept the hot anions from pairing. So fast a quench leaves more disorder than a real glass has, and the composition may really crystallise or unmix.", "cell": "Number 5 of 6. One cell's values scatter about the glass's.", "atoms_in_the_cell": {"Al": 13, "Nb": 6, "O": 68, "Ta": 7, "Zr": 8}, "structure": {"method": "A learned potential's quench, last relaxed in r²SCAN+rVV10 by our DFT code.", "cubic_cell_side_angstrom": 10.69, "positions_angstrom": {"Al": [[9.74, 2.59, 2.42], [10.61, 9.71, 9.46], [0.25, 1.49, 8.18], [7.56, 10.1, 8.97], [4.18, 5.21, 9.37], [3.34, 7.2, 7.44], [5.7, 0.51, 3.67], [9.78, 5.94, 5.76], [7.35, 5.37, 3.73], [8.26, 9.97, 4.71], [5.95, 7.95, 3.95], [10.55, 3.81, 10.17], [8.48, 3.67, 7.87]], "Nb": [[6.39, 8.19, 6.81], [2.46, 6.64, 4.09], [2.83, 3.66, 2.78], [8.68, 9.04, 1.29], [1.36, 6.27, 10.17], [5.67, 1.79, 8.83]], "O": [[8.91, 8.89, 9.12], [8.14, 2.0, 1.91], [6.6, 2.49, 10.65], [1.33, 9.82, 2.92], [3.75, 8.84, 10.63], [6.46, 4.63, 5.06], [2.43, 2.72, 4.27], [2.39, 8.4, 5.06], [8.89, 3.45, 9.59], [9.93, 0.76, 9.6], [7.27, 8.52, 5.0], [5.22, 7.19, 5.36], [1.68, 10.19, 9.96], [9.81, 10.0, 5.38], [4.32, 3.08, 6.0], [8.86, 6.08, 4.27], [1.21, 2.13, 6.57], [1.63, 5.15, 2.83], [5.83, 0.81, 1.91], [0.2, 4.59, 5.41], [3.83, 5.18, 3.85], [2.91, 6.64, 9.1], [7.48, 7.12, 7.75], [4.69, 8.45, 7.69], [1.31, 7.25, 1.12], [2.68, 4.7, 10.43], [8.48, 3.03, 5.33], [5.39, 5.76, 10.51], [0.31, 7.77, 9.35], [0.54, 6.97, 3.94], [2.27, 8.66, 7.62], [5.26, 9.44, 3.37], [4.63, 5.76, 7.69], [3.46, 10.39, 1.89], [9.07, 7.13, 1.71], [4.14, 1.04, 10.15], [1.96, 2.62, 1.52], [0.17, 5.1, 0.71], [10.47, 1.92, 3.83], [10.26, 7.39, 6.71], [6.49, 6.7, 2.9], [4.42, 3.36, 9.12], [1.95, 0.05, 5.27], [9.68, 2.44, 7.34], [7.21, 9.75, 7.25], [2.77, 6.18, 6.0], [7.09, 4.5, 2.12], [8.37, 6.23, 10.04], [0.35, 10.42, 7.77], [4.15, 0.6, 4.6], [8.49, 9.74, 2.92], [8.99, 5.26, 7.26], [7.88, 10.53, 0.23], [0.1, 5.33, 9.02], [10.39, 9.46, 0.67], [7.08, 0.58, 4.79], [7.6, 1.21, 8.84], [3.16, 0.85, 7.67], [6.76, 8.36, 0.82], [6.77, 3.33, 7.65], [4.39, 3.36, 1.54], [10.19, 2.51, 0.74], [5.77, 10.25, 9.42], [9.65, 4.28, 2.8], [1.09, 2.68, 9.32], [3.26, 7.86, 2.9], [5.83, 2.45, 3.72], [5.61, 1.19, 7.12]], "Ta": [[8.55, 1.73, 10.6], [10.4, 5.93, 2.49], [2.99, 1.57, 5.95], [2.98, 9.78, 3.79], [10.37, 2.83, 5.46], [9.33, 6.86, 8.57], [6.2, 2.79, 1.86]], "Zr": [[6.57, 2.48, 5.71], [4.65, 5.08, 5.81], [0.68, 9.19, 6.21], [2.85, 2.62, 10.37], [6.91, 6.29, 0.81], [3.44, 9.84, 8.8], [5.25, 9.92, 0.76], [1.92, 9.25, 1.06]]}}, "density": {"method": "The volume that VASP's r²SCAN+rVV10 gave after the learned potential's quench.", "known_error": "It was 4% from the measured density (root mean square) in 45 oxide glasses and dense films.", "g_per_cm3": 5.43}, "thermal_conductivity": {"method": "Calculated by the harmonic theory of Allen and Feldman, in r²SCAN+rVV10 without spin, by our plane-wave PAW DFT code. That relaxed the cell's atoms again at its volume, to 0.003 eV/Å, and found its force constants by perturbation theory, at 500 eV and Γ. They were interpolated to 4×4×4 wavevectors, with the long-ranged forces of the Born charges. A mode's diffusivity sums its couplings to the others by the heat flux, and we gave that sum's delta function a Gaussian's standard deviation of 1.3 meV, which is four spacings of the lower half of the modes. The modes have Bose–Einstein statistics, and the structure is frozen at every temperature. Anharmonicity, the long free paths of sound waves, any electrons' heat and a film's interfaces are left out.", "known_error": "It usually reads low, and it failed its check on films. For about 55 bulk oxide glasses at room temperature, it gave a median 0.8 of the measured value, and 0.65 to 1.1 for eight in ten. About a quarter of those were measured as diffusivities, which we multiplied by our own heat capacities. For 19 oxide and nitride films the median was 0.8 too, but that range was 0.5 to 1.6, and it predicted the changes between one laboratory's films no better than assuming none. In–Zn and In–Ga–Zn oxides read 0.45 to 0.75, and no oxide of Hf or Zr could be checked. Other temperatures are nearly unchecked, and the cold values can be much lower still, as Si₃N₄'s was at 100 K.", "at_300_k_w_per_m_k": 0.899, "along_x_y_and_z_at_300_k_w_per_m_k": [0.864, 0.907, 0.928], "by_temperature_w_per_m_k": {"100 K": 0.403, "150 K": 0.585, "200 K": 0.723, "250 K": 0.825, "300 K": 0.899, "400 K": 0.996, "500 K": 1.05, "600 K": 1.09}}, "dielectric_response": {"method": "Perturbation theory in r²SCAN+rVV10 by our DFT code, on a shifted 2×2×2 mesh, with the ions' part from the harmonic modes at Γ. One soft mode can dominate that part in a cell.", "known_error": "These weren't themselves checked against measurements. In 356 oxide cells both constants were a median 2% above those of a method in VASP, whose static constant erred by about 25% against measured oxides. That one was 1.6 to 1.8 times too high for five of nine films with much La or Zr, and only 0.4 to 0.6 of the four highest measured constants, those of Nb₂O₅, SrTa₂O₆, LaLuO₃ and a bismuth borate.", "electronic_dielectric_constant": 4.14, "static_dielectric_constant": 16.7, "mean_born_charges_e": {"Al": 3.13, "Nb": 5.4, "O": -2.29, "Ta": 5.94, "Zr": 5.14}}, "run_times": ["r²SCAN+rVV10 relaxation, perturbation theory with a field and Allen–Feldman sums in our DFT code (102 atoms): 477 s on 16 vCPUs (AMD EPYC)."]}